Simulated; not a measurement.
{"property": "binding of a point defect to a dislocation", "host": "ZnO", "host_structure": "wurtzite", "dislocation": "threading edge (a-type) dislocation", "burgers_vector": "1/3⟨11-20⟩, 3.24 Å long", "line": "[0001]", "glide_plane": "{1-100}", "form": "8 ring (rings as seen along the line)", "defect": "Ga in place of Zn", "series": ["Substitutes for Zn, and its vacancy, at the threading edge (a-type) dislocation (8 ring) in ZnO, by defect", "Ga in place of Zn at the dislocations of ZnO, by dislocation"], "definition": "The defect's energy in the perfect crystal less that at its best place found at the core, each over the same cell without it, so that a positive value means attraction. The defect is defined by the atoms added and removed, and may take any shape. The main value has the Fermi level at the middle of each method's own gap, and on each side the charge that HSE06 makes stable there, among those found. The cores' own bands keep their filling.", "cell": "A periodic cell of 680 atoms, 10.4 Å long along the line, has two straight dislocations of opposite sign. Each lies 18 Å from the nearest other, and the cell was strained to cancel its mean stress, except along the line. One dislocation takes the defect.", "method": "Plane-wave PAW DFT in our DFT code, at 0 K, with no vibrations or spin–orbit coupling. Every run has a cutoff of 330 eV (the middle of its fade, and below the program's default for many elements) and Gaussian smearing of 0.01 eV. r²SCAN relaxed the structures, at its own lattice. The values in HSE06 and a dielectric-dependent r²SCAN hybrid (23.0% exact exchange, which is 1/ε∞ in r²SCAN) are single points on those. Each supercell's energy follows our DFT code's search for lower electronic states, magnetic ones included. The reference is a perfect supercell of 672 atoms with the same length along the line. Forces are under 0.02 eV/Å, at the k-point (¼, ¼, ¼). Charged cells have Kumagai and Oba's correction, with r²SCAN's static permittivity (a mean of 9.1), and the two cells are aligned by the potential at the atoms farthest from the cores. A charge counts only where our own test finds its carriers bound to the defect, and not spread through the cell or along a core. A carrier that only a hybrid's own relaxation would trap is missed.", "search": "At the core the learned potential PET-MAD made 62 relaxations, from unlike sites and from random leaps. At each charge of the main search another learned potential relaxed 42 starts. DFT relaxed 12 structures: the lowest of those and some sites picked for their strain or bonding, and at other charges its own lowest and some with a bond opened. The perfect crystal was searched likewise, with 3 in DFT.", "known_errors": "This kind of calculation missed its small check against measurements. In Si, r²SCAN binds neutral O 44% and neutral B 90% more strongly than measured, and neutral Au 53% more weakly, though measurements average over sites. A weaker check of sites, mostly against images of nitride alloys, passed with 9 of 10: in eight cases in GaN, AlN and diamond (four from one experiment) r²SCAN puts the solute on the observed side of the core, as its size alone would, and in GaN it picks the dislocation that gathers more Al, but not the one that gathers more Mg. Binding energies in other hosts, and the charge levels, are unchecked. In 15 repeats, a cell with 1.8 times the atoms changed r²SCAN's binding by 0.025 eV (3%) on average, and by up to 0.08 eV (20%) for a charged dopant in GaAs. In 5, a longer line changed it by 0.016 eV (1%) on average. In 29 random cases, two searches from different seeds, one twice as wide and neither with exchanges of atoms, gave main values within 0.05 eV in 25. For a vacancy and an interstitial in SiC they differed by 0.6 and 0.7 eV (19 and 66%). In 6 cases the energy at some charge differed by over 0.1 eV, so the other charges and the levels are less sure. On 67 bindings in 14 semiconductors, r²SCAN in VASP differed by 0.024 eV (2%) on average, and at most by 0.18 eV (43%), for Cu in InP. That leaves out five in which VASP ended in another spin state, and those in which it gave no value. In 58 tests of r²SCAN, PBEsol and RPBE on small cells, these settings gave forces within 0.5% of those at 600 eV with the default cores.", "charge": {"at_the_core": 1, "in_the_perfect_crystal": 1}, "binding_energy_eV": {"r²SCAN": 0.23, "HSE06": 0.26, "dielectric-dependent r²SCAN hybrid": 0.27}, "agreement": "All find attraction. They span 0.04 eV, or 16% of their mean size.", "by_charge": {"+1": {"r²SCAN at the core": "4 O at 1.82–1.85 Å, 0.0 μB", "r²SCAN in the perfect crystal": "4 O at 1.87 Å, 0.0 μB", "binding_eV": {"r²SCAN": 0.23, "HSE06": 0.26}}, "0": {"r²SCAN at the core": "leaves electrons in a band", "r²SCAN in the perfect crystal": "leaves electrons in a band"}, "−1": {"r²SCAN at the core": "leaves electrons in a band", "r²SCAN in the perfect crystal": "leaves electrons in a band"}}, "charge_levels": {"about": "Transitions between the charges that count, in eV above the perfect crystal's valence edge, so with no shallow, hydrogen-like ones. HSE06 has only the charges that r²SCAN makes stable, or nearly so, in or near its gap, at the core or in the crystal. The core's are given only within the window in which the clean core stays neutral, as judged by the clean array's bands and by opening or forming a bond to trap two carriers, with like trials of one.", "r²SCAN": {"crystal's_gap": 1.26, "in_the_perfect_crystal": "none found", "window": [0.18, 1.19], "at_the_core": "none found", "binding_eV_with_the_Fermi_level_at_the_window's_ends": [0.23, 0.23]}, "HSE06": {"crystal's_gap": 2.54, "in_the_perfect_crystal": "none found", "window": [0.21, 2.45], "at_the_core": "none found", "binding_eV_with_the_Fermi_level_at_the_window's_ends": [0.26, 0.26]}}, "by_place": {"about": "r²SCAN's binding at each unlike place that it relaxed, with the charge +1 there and in the perfect crystal.", "columns": ["x from the core's middle (Å)", "y", "the clean site's volume (% over the crystal's)", "nearest atoms", "binding (eV)"], "rows": [[1.2, -1.3, -6.5, "4 O at 1.82–1.85 Å", 0.23], [-1.7, -1.3, -6.3, "4 O at 1.82–1.85 Å", 0.22], [4.3, -1.1, -4.3, "4 O at 1.82–1.87 Å", 0.18], [-0.3, 4.5, 4.1, "4 O at 1.86–1.90 Å", 0.0], [13.5, 3.1, 0.4, "4 O at 1.86–1.87 Å", -0.02, "between the dislocations"], [0.0, -0.3, 4.4, "4 O at 1.82–1.91 Å", -0.05], [-0.2, 2.6, 6.0, "4 O at 1.89–1.94 Å", -0.36]]}, "structures_in_r²SCAN": {"about": "Of the main states. Atoms are given in Å from the guest, with z along the line, and at the core y normal to {1-100}. The crystal's nearest neighbours are 1.97 Å apart. A Löwdin charge depends on its basis, and suits only a comparison of the two places.", "clean_core": {"period_ang": 5.21, "in_5.21_ang_of_line": {"rings_of_3_4_5_or_7_atoms": {}, "atoms_without_their_four_usual_neighbours": {"O bonded to 3 Zn": 1, "Zn bonded to 3 O": 1}}, "shortest_and_longest_bonds_ang": {"Zn–O": [1.86, 2.1]}, "least_and_greatest_bond_angle_deg": [86, 135]}, "at_the_core": {"ang_from_the_core's_middle": 1.8, "side": "the extra half-plane's (compressed)", "clean_site's_Voronoi_volume_percent_over_the_crystal's": -6.5, "clean_site's_neighbours": {"O": 4}, "electron's_potential_energy_at_the_clean_site_over_the_far_atoms'_eV": 0.0, "nearest_atoms": "4 O at 1.82–1.85 Å", "ang_off_its_site": 0.05, "host_atoms_that_moved_over_0.3_bonds": 0, "Lowdin_charge_e": 0.86, "moment_added_to_the_cell_muB": 0.0, "charge_correction_eV": 0.06, "atoms": ["Ga 0.00 0.00 0.00", "O -1.43 0.95 -0.61", "O 1.26 1.21 -0.59", "O 0.05 -1.75 -0.61", "O 0.02 -0.06 1.85", "Zn 2.94 0.30 0.02", "Zn -3.00 -0.04 0.01", "Zn -1.48 0.86 -2.49", "Zn 0.34 3.05 -0.02", "Zn 1.29 1.30 -2.60", "Zn 1.30 1.31 2.62", "Zn 0.06 -1.88 -2.60", "Zn -1.44 0.83 2.77", "O 0.02 -0.05 -3.24", "Zn 1.66 -2.79 0.01", "Zn 0.06 -1.90 2.63", "Zn -1.46 -2.92 0.01", "O 2.99 -1.53 -0.64", "O 2.85 0.32 1.98", "O -2.91 -0.05 1.95", "O -2.93 -1.85 -0.66"]}, "in_the_perfect_crystal": {"nearest_atoms": "4 O at 1.87 Å", "ang_off_its_site": 0.03, "host_atoms_that_moved_over_0.3_bonds": 0, "Lowdin_charge_e": 0.91, "moment_added_to_the_cell_muB": 0.0, "charge_correction_eV": 0.06, "atoms": ["Ga 0.00 0.00 0.00", "O -1.53 -0.88 -0.60", "O 0.00 1.77 -0.60", "O 1.53 -0.88 -0.60", "O 0.00 0.00 1.87", "O 0.00 0.00 -3.21", "Zn -1.64 -0.95 2.62", "Zn 0.00 1.89 2.62", "Zn 1.64 -0.95 2.62", "Zn 1.63 -0.94 -2.63", "Zn -1.63 -0.94 -2.63", "Zn 0.00 1.88 -2.63", "Zn -1.64 2.82 0.00", "Zn -3.26 0.01 0.00", "Zn 1.62 -2.83 0.00", "Zn 1.64 2.82 0.00", "Zn 3.26 0.01 0.00", "Zn -1.62 -2.83 0.00"]}}, "run_times": ["r²SCAN relaxation of the host alone in the dipole's cell, with a search for lower electronic states, in our DFT code (680 atoms): 58 s on one H100.", "a search of a defect's sites and shapes, with the learned potential PET-MAD, 2 runs (672 to 680 atoms): 197 to 316 s each on 16 vCPUs (AMD EPYC, Intel Xeon).", "r²SCAN relaxation of the defect in the dipole's cell, with a search for lower electronic states, in our DFT code, 12 runs (680 atoms): 39 to 50 s each on one H100.", "relaxations with a learned potential, and not DFT, 6 runs (672 to 680 atoms): 4 to 14 s each on one shared H100.", "HSE06 single point of the defect in the dipole's cell, with a search for lower electronic states, in our DFT code (680 atoms): 87 s on one H100.", "HSE06 single point of the host alone in the dipole's cell, with a search for lower electronic states, in our DFT code (680 atoms): 89 s on one H100.", "r²SCAN relaxation of carriers that the clean core traps, in the dipole's cell, with a search for lower electronic states, in our DFT code, 9 runs (680 atoms): 41 to 124 s each on one H100.", "dielectric-dependent r²SCAN hybrid single point of the defect in the dipole's cell, with a search for lower electronic states, in our DFT code (680 atoms): 113 s on one H100.", "dielectric-dependent r²SCAN hybrid single point of the host alone in the dipole's cell, with a search for lower electronic states, in our DFT code (680 atoms): 114 s on one H100.", "r²SCAN relaxation of the host alone in the perfect supercell, with a search for lower electronic states, in our DFT code (672 atoms): 620 s on 32 vCPUs (AMD EPYC).", "r²SCAN relaxation of the defect in the perfect supercell, with a search for lower electronic states, in our DFT code, 3 runs (672 atoms): 37 to 46 s each on one H100.", "HSE06 single point of the defect in the perfect supercell, with a search for lower electronic states, in our DFT code (672 atoms): 84 s on one H100.", "HSE06 single point of the host alone in the perfect supercell, with a search for lower electronic states, in our DFT code (672 atoms): 86 s on one H200.", "dielectric-dependent r²SCAN hybrid single point of the defect in the perfect supercell, with a search for lower electronic states, in our DFT code (672 atoms): 110 s on one H100.", "dielectric-dependent r²SCAN hybrid single point of the host alone in the perfect supercell, with a search for lower electronic states, in our DFT code (672 atoms): 106 s on one H200."]}